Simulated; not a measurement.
{"property": "capture of carriers at a defect's level", "host": "α-Al₂O₃", "formula": "Al2O3", "space_group": "R-3c", "defect": "C on a site of Al next to Hf on a site of Al", "symbol": "C_Al–Hf_Al", "level": "(+1/0)", "method": "Every value is calculated by DFT, and not measured, in our plane-wave PAW DFT code. Each is under its method's name: the screened hybrid HSE06; DD-r²SCAN, which is r²SCAN with a share of 1/ε∞ = 0.322 of unscreened exact exchange; the middle-range hybrid HISS; or plain r²SCAN, whose gap is too narrow. The cell has 190 sites, on r²SCAN's lattice, with one mean-value k-point and smooth cutoffs centred on 510 eV (HSE06 and HISS) and 540 eV (DD-r²SCAN and r²SCAN). Each charge's start came from a search of many sites, shapes and spins in r²SCAN and HSE06, on an earlier build. HSE06 relaxed those starts. To find two states that a downhill path joins, one charge's structure is then given the other charge and relaxed. Each method relaxed both states at those spins, and followed each along the line through the minima, with closed shells kept unpolarised. Lower electronic states were searched for at both minima's structures, and not at the other points. The points take a looser SCF tolerance than the default, which moved a test's energy by under 0.2 meV. Where the carrier leaves its orbital on the defect, the difference of the two curves is extended as a straight line. Levels have Kumagai and Oba's correction (Phys. Rev. B 89, 195205), and count from that method's own band edges. The ions beyond the cell are added, as a second vibration that a point charge displaces, to the relaxation energies, Huang–Rhys factors, light, barriers and cross-sections. Cross-sections follow Alkauskas, Yan and Van de Walle (Phys. Rev. B 90, 075202), on each method's anharmonic curves. All take HSE06's electron–phonon coupling with the bands within 26 meV of the edge, uncorrected for the cell's charge, and a point charge's Sommerfeld factor at HSE06's harmonic mean mass. That analysis is by our own code. There is no spin–orbit coupling, dispersion term, vibrational entropy or narrowing of the gap by vibrations.", "lab_check": {"result": "This kind missed most of the marks that were set before it was compared with measurements. Only its levels passed. The figures are HSE06's, mostly for Si, Ge and GaN, and no gate oxide or silicon nitride was checked.", "levels": "Passed in HSE06 and DD-r²SCAN, and missed in the other two. 55 of 57 were found, and missed by 0.13 eV on average (10% of the gap), and by up to 0.67. DD-r²SCAN's missed by 0.13, HISS's by 0.18 and r²SCAN's by 0.28. Differences within a host missed by 0.14 eV, which is 90% of their mean size, though those over 0.2 eV had the right sign in 93% of pairs. The only three in oxides (Ga₂O₃ and ZnO) were all about 0.4 eV too shallow (34 to 71% of their depth). HSE06's gaps of GaN and AlN are 8% too narrow, and the other hybrids' 5 to 16% too wide. Oxides' gaps may be further off.", "relaxation_energies": "Missed. 20 were too large by 0.17 eV on average (53% of the measured mean), as an offset and not a factor, and the other hybrids' were larger still. In GaN about 0.07 eV of that comes from how the measured ones are defined. Changes within a host were good to 28%, and those over 0.1 eV had the right sign in 96% of pairs. Ten phonon energies were 37% too low, largely as they leave out the ions beyond the cell.", "light": "Missed. All 16 energies were too low, by 0.45 eV on average (17%; DD-r²SCAN's missed by 12% and HISS's by 11%) and by up to 1.3 in ZnO, though changes over 0.2 eV within a host all had the right sign. Ten widths in GaN were within 11% on average, but their order was unreliable.", "cross_sections": "Missed badly. 30 of 44 got a value. The 16 that release under three times their relaxation energy were off by a median factor of 10, and by up to 10⁵. The other 14 were off by a median factor of about 6,000, and by up to 10¹⁰ or more, nearly all too low, as were all 7 at attractive centres.", "barriers": "Missed. The cross-sections' own had a value for only 11, which missed by 0.02 eV on average, or as much as their size. Of the 16 classical barriers on the curves, 8 were under 0.1 eV, and the rest were 0.12 to 2.3 eV. So a high barrier or a small cross-section here doesn't show that the real capture is slow."}, "known_error": "A random sample, of 69 levels of 25 defects, was repeated in HSE06 in a cell about twice as large, at one k-point. In gaps over 2 eV the levels moved by 0.3% of the gap on average, the relaxation energies by 1.5% of their mean and the barriers by 5% of theirs. In narrower gaps those were 1.3%, 7% and 27%, the last mostly in a few cases. Cross-sections typically moved under twofold, but at worst by over 10⁵ (in Ge). By the later, fuller set of those repeats, about one in nine distances between the minima, and one in seven Huang–Rhys factors, moved by 10% or more. Searching 26 crossings in all coordinates changed their barriers by about 20% of their mean, and lowered 5 by over 0.1 eV. In a small cell, VASP's HSE06 repeated 172 sums of the two relaxation energies to 0.3% of their mean in the wider gaps, and to 0.5% in the narrower. In one more it ended in another electronic state, and was 55% higher. A barrier that rests on an extended curve is rough. Searching 61 defects again, with three times the random moves, found a lower state at 7 of their 183 stable charges (4%).", "definitions": "Q is the mass-weighted distance along the straight line from the higher charge's minimum (x = 0) to the lower's (x = 1). A charge's relaxation energy is its energy at the other's structure above its own minimum. Its phonon energy is from the cell's curvature along Q about that minimum, and its Huang–Rhys factor counts the phonons in its relaxation. A barrier on the curves is the least classical energy at which the two states meet, with the carrier at its band's edge. Tunnelling or a crossing off the line can make a real activation energy far lower, and a repulsive centre's field adds to it. Marcus's is (released − λ)²/4λ, for the mean relaxation energy λ, where the two are within twofold. A capture is inverted if it releases more than the final charge's relaxation energy. Light's energies are vertical ones, between the level and that band's edge. They're given where they lie in the gap and both charges keep the carrier on the defect, and don't show that it glows. A width is at half height, for a Gaussian. It takes one vibration along the line for all those in the cell, and so is narrower than they would give wherever soft and stiff ones both take part. A cross-section is for direct capture by many phonons alone, into one final structure, and is the coefficient over √(3kT/m), with the density-of-states mass. It leaves out capture through excited or hydrogen-like states, other vibrations, Auger capture and light, so a real one can be far larger. The carrier is taken to be in its band, though many oxides trap holes by themselves. A host's atom between the sites, with an empty site beside it, has sometimes just swung aside by about 1 Å, with its bonds whole. A small v is a vacancy.", "notes_with_values_in_HSE06_unless_they_name_another_method": ["Some of these results are doubtful; see the notes after them."], "band_gap_eV": {"HSE06": 8.11, "DD-r²SCAN": 10.15, "HISS": 9.45, "r²SCAN": 7.15}, "level_above_valence_band_eV": {"HSE06": 3.41, "DD-r²SCAN": 4.56, "HISS": 4.09, "r²SCAN": 2.59}, "distance_between_the_minima_u½Å": {"HSE06": 1.54, "DD-r²SCAN": 1.58, "HISS": 1.6, "r²SCAN": 1.54}, "longest_move_of_an_atom_Å": {"HSE06": 0.22, "DD-r²SCAN": 0.22, "HISS": 0.23, "r²SCAN": 0.22}, "part_of_each_relaxation_energy_from_ions_beyond_the_cell_eV": 0.39, "states": [{"charge": 1, "net_spin_μB": 1, "structure_in_HSE06": "One Hf lies on a 6-fold site of Al, with 6 O at 2.00 to 2.12 Å and 1 C at 2.53 Å. A 6-fold site of Al is empty, 1.19 Å from the C and 3.71 Å from the Hf. Those two atoms are 2.53 Å apart.", "relaxation_energy_eV": {"HSE06": 1.91, "DD-r²SCAN": 2.06, "HISS": 2.06, "r²SCAN": 1.81}, "phonon_energy_meV": {"HSE06": 71, "DD-r²SCAN": 72, "HISS": 71, "r²SCAN": 70}, "Huang_Rhys_factor": {"HSE06": 25.0, "DD-r²SCAN": 27.0, "HISS": 27.0, "r²SCAN": 24.0}}, {"charge": 0, "net_spin_μB": 0, "structure_in_HSE06": "One C lies between the sites, with 3 O at 1.46 Å and 1 Hf at 2.24 Å. One Hf lies on a 6-fold site of Al, with 6 O at 2.01 to 2.17 Å and 1 C at 2.24 Å. A 6-fold site of Al is empty, 1.40 Å from the C and 3.65 Å from the Hf. Those two atoms are 2.24 Å apart.", "relaxation_energy_eV": {"HSE06": 2.03, "DD-r²SCAN": 2.17, "HISS": 2.17, "r²SCAN": 2.01}, "phonon_energy_meV": {"HSE06": 82, "DD-r²SCAN": 83, "HISS": 82, "r²SCAN": 81}, "Huang_Rhys_factor": {"HSE06": 24.0, "DD-r²SCAN": 25.0, "HISS": 25.0, "r²SCAN": 24.0}}], "electron_capture": {"reaction": "C_Al–Hf_Al(+1) + e⁻ → C_Al–Hf_Al(0)", "centre": "attractive", "energy_released_eV": {"HSE06": 4.7, "DD-r²SCAN": 5.59, "HISS": 5.35, "r²SCAN": 4.56}, "Marcus's_barrier_eV": {"HSE06": 0.95, "DD-r²SCAN": 1.43, "HISS": 1.24, "r²SCAN": 0.92}, "emitted_light_eV": {"HSE06": 2.67, "DD-r²SCAN": 3.42, "HISS": 3.18, "r²SCAN": 2.55}, "its_width_at_0_K_eV": {"HSE06": 0.93, "DD-r²SCAN": 0.96, "HISS": 0.95, "r²SCAN": 0.92}, "absorbed_light_that_frees_the_carrier_eV": {"HSE06": 6.61, "DD-r²SCAN": 7.65, "HISS": 7.41, "r²SCAN": 6.37}, "doubts_on_the_cross_section": "With the coupling at C_Al–Hf_Al(+1) instead, HSE06 gives under 1e-24 cm². An attractive centre often captures much faster through its hydrogen-like states.", "direct_multiphonon_cross_section_at_300_K_cm²": {"HSE06": 1.6e-21, "DD-r²SCAN": "under 1e-24", "HISS": 7.5e-24, "r²SCAN": 4.9e-21}, "in_HSE06": {"coupling_eV_per_u½Å": 0.028, "coupling_taken_at": "C_Al–Hf_Al(0)", "Sommerfeld_factor_at_300_K": 10.0, "coefficient_at_300_K_cm³_per_s": 2.9e-14, "cross_section_cm²": {"150 K": 1.2e-21, "450 K": 5.4e-21}, "its_activation_energy_near_300_K_eV": 0.05}}, "hole_capture": {"reaction": "C_Al–Hf_Al(0) + h⁺ → C_Al–Hf_Al(+1)", "centre": "neutral", "energy_released_eV": {"HSE06": 3.41, "DD-r²SCAN": 4.56, "HISS": 4.09, "r²SCAN": 2.59}, "barrier_rests_on_an_extended_curve_in": "HSE06 and DD-r²SCAN", "Marcus's_barrier_eV": {"HSE06": 0.26, "DD-r²SCAN": 0.71, "HISS": 0.46, "r²SCAN": 0.06}, "emitted_light_eV": {"HSE06": 1.5, "DD-r²SCAN": 2.5, "HISS": 2.04, "r²SCAN": 0.78}, "its_width_at_0_K_eV": {"HSE06": 0.89, "DD-r²SCAN": 0.94, "HISS": 0.94}, "absorbed_light_that_frees_the_carrier_eV": {"HSE06": 5.45, "DD-r²SCAN": 6.73, "HISS": 6.26, "r²SCAN": 4.6}, "direct_multiphonon_cross_section_at_300_K_cm²": {"HSE06": 1.8e-17, "DD-r²SCAN": 6.3e-21, "HISS": 5.1e-19, "r²SCAN": 1e-15}, "its_range_among_the_hybrids_in_decades": 3.5, "in_HSE06": {"coupling_eV_per_u½Å": 0.039, "coupling_taken_at": "C_Al–Hf_Al(+1)", "Sommerfeld_factor_at_300_K": 1.0, "coefficient_at_300_K_cm³_per_s": 1.4e-10, "cross_section_cm²": {"150 K": 2e-17, "450 K": 2.5e-17}, "its_activation_energy_near_300_K_eV": 0.01}}, "agreement_between_methods": {"the_level_lies": {"in the gap's lower half": "HSE06, DD-r²SCAN, HISS and r²SCAN"}, "the_lower_barrier_on_the_curves_is": {"the hole's": "HSE06, DD-r²SCAN, HISS and r²SCAN"}, "the_electron's_capture_is": {"inverted": "HSE06, DD-r²SCAN, HISS and r²SCAN"}, "the_hole's_capture_is": {"inverted": "HSE06, DD-r²SCAN, HISS and r²SCAN"}, "range_of_λ_among_the_hybrids_as_percent_of_its_mean": 7}, "atoms_in_HSE06": {"orbital_that_takes_the_carrier": "By Löwdin's projections at x = 0.5 and one k-point, which can make like atoms differ, it has 40% on C1 (mostly p), 18% on Hf1 (mostly d), 9% on O1 (mostly p), 9% on O3 (mostly p) and 9% on O2 (mostly p), and 0% on the half of the atoms that is furthest from the defect.", "bonds_and_near_distances_that_change_most_Å_from_+1_to_0": ["C1–Hf1 2.526 → 2.243", "O3–Al3 2.285 → 2.185", "Al1–O1 2.286 → 2.186", "Al2–O2 2.286 → 2.186", "O1–C1 1.369 → 1.463", "O3–C1 1.369 → 1.463"], "columns": "atom | place at x = 0, in Å from the defect's middle | move to x = 1, in Å | moments at x = 0 and 1, in μB | Bader charges likewise", "nearest_atoms": ["C1 | 0.00 0.00 0.45 | 0.00 0.00 -0.22 | 0.38 0.00 | 1.64 1.00", "Hf1 | 0.00 0.00 -2.08 | 0.00 0.00 0.07 | 0.14 0.00 | 2.67 2.62", "O1 | 1.35 0.03 0.67 | 0.04 0.03 -0.01 | 0.11 0.00 | -1.40 -1.42", "O2 | -0.65 -1.19 0.67 | 0.01 -0.06 -0.01 | 0.11 0.00 | -1.40 -1.42", "O3 | -0.70 1.16 0.67 | -0.05 0.02 -0.01 | 0.11 0.00 | -1.40 -1.42", "O4 | 0.87 1.67 -1.41 | 0.01 0.04 -0.03 | 0.01 0.00 | -1.61 -1.61", "O5 | -1.88 -0.08 -1.41 | -0.04 -0.01 -0.03 | 0.01 0.00 | -1.61 -1.61", "O7 | 0.77 -1.34 3.07 | 0.01 0.01 0.01 | 0.00 0.00 | -1.70 -1.71", "O8 | 0.77 1.34 3.07 | -0.01 0.00 0.01 | 0.00 0.00 | -1.70 -1.70", "O9 | -1.55 0.00 3.07 | 0.00 -0.01 0.01 | 0.00 0.00 | -1.70 -1.71", "O10 | 1.50 -0.04 -3.58 | 0.01 0.01 0.00 | 0.00 0.00 | -1.64 -1.65", "O11 | -0.72 1.32 -3.58 | -0.01 0.00 0.00 | 0.00 0.00 | -1.64 -1.65", "O12 | -0.79 -1.28 -3.58 | 0.00 -0.01 0.00 | 0.00 0.00 | -1.64 -1.65", "Al1 | 2.29 1.41 2.22 | -0.04 -0.04 -0.04 | 0.01 0.00 | 2.59 2.59", "Al2 | 0.07 -2.69 2.22 | -0.01 0.05 -0.04 | 0.01 0.00 | 2.59 2.59", "Al3 | -2.37 1.28 2.22 | 0.05 -0.02 -0.04 | 0.01 0.00 | 2.59 2.59"]}, "curves_in_HSE06": {"columns": "x | Q in u½Å | the cell's energy in eV above its own minimum, of C_Al–Hf_Al(+1) | of C_Al–Hf_Al(0). Brackets mark a point that the curve leaves out, as one charge's electrons are changing their state there or before it, and a dash one that wasn't obtained.", "points": ["-1.57 | -2.41 | 2.502 | (7.489)", "-1.07 | -1.65 | 1.349 | 5.619", "-0.67 | -1.03 | 0.574 | 4.008", "-0.31 | -0.47 | 0.130 | 2.654", "0.00 | 0.00 | 0.000 | 1.639", "0.25 | 0.38 | 0.091 | 0.959", "0.50 | 0.77 | 0.371 | 0.442", "0.75 | 1.15 | 0.845 | 0.114", "1.00 | 1.54 | 1.513 | 0.000", "1.28 | 1.96 | 2.468 | 0.151", "1.55 | 2.38 | (3.544) | 0.611", "1.83 | 2.81 | (4.625) | 1.412", "2.11 | 3.24 | – | 2.614"]}, "host_crystal": {"primitive_cell_Å": ["-4.7596 0.0000 0.0000", "2.3798 -4.1219 0.0000", "-2.3798 1.3740 4.3321"], "supercell_matrix": [[-2, -3, -1], [0, 2, -1], [3, 0, -1]], "nearest_image_Å": 12.7, "means_over_directions_in_r²SCAN": {"optical_permittivity": 3.1, "static_permittivity": 10.1, "mean_longitudinal_optical_phonon_meV": 108}, "masses_of_one_band_and_valley_in_HSE06": {"electron": {"density_of_states": 0.38, "harmonic_mean": 0.38}, "hole": {"density_of_states": 2.1, "harmonic_mean": 0.9}}}, "notes_on_the_results": {"notes_with_values_in_HSE06_unless_they_name_another_method": ["This C_Al–Hf_Al(+1) lies 0.74 eV above the lowest that was found at that charge, and so is metastable. The level between the two charges' lowest states is at 4.15 eV from the valence band's edge.", "In C_Al–Hf_Al(+1), C has left its site.", "C_Al–Hf_Al(+1) is never the lowest charge (a negative U), by at least 0.10 eV: +2 and 0 are equal at 4.26 eV from the valence band's edge.", "In C_Al–Hf_Al(0), C has left its site."]}, "run_times": ["HSE06 relaxation and search for lower electronic states in our DFT code, 4 runs (190 atoms): 21 to 35 s each on one H100.", "HSE06 in our DFT code: both charges' relaxations, the points of both curves, and the searches for lower electronic states (190 atoms): 197 s on one H100.", "HSE06 relaxation of the perfect supercell, and band edges in the primitive cell, in our DFT code (190 atoms): 22 s on one H200.", "HSE06 electron–phonon couplings with the band edges in our DFT code (190 atoms): 111 s on one H100.", "DD-r²SCAN in our DFT code: both charges' relaxations, the points of both curves, and the searches for lower electronic states (190 atoms): 214 s on one H100.", "DD-r²SCAN relaxation of the perfect supercell, and band edges in the primitive cell, in our DFT code (190 atoms): 14 s on one H200.", "HISS in our DFT code: both charges' relaxations, the points of both curves, and the searches for lower electronic states (190 atoms): 229 s on one H100.", "HISS relaxation of the perfect supercell, and band edges in the primitive cell, in our DFT code (190 atoms): 28 s on one H200.", "r²SCAN in our DFT code: both charges' relaxations, the points of both curves, and the searches for lower electronic states (190 atoms): 568 s on 32 vCPUs (Intel Xeon 6975P-C).", "r²SCAN relaxation of the perfect supercell, and band edges in the primitive cell, in our DFT code (190 atoms): 12 s on 32 vCPUs (AMD EPYC)."]}